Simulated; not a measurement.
{"subject": "A step of wet etching: the Sn–N bond of SnF₃–NHSn(OH)₃, attacked in water by H₃PO₄, with 3 further water molecules", "context": "The cluster is a free molecule that stands for one site of the oxidised surface of a nitride of Sn, with no lattice to hold it. A metal starts with at most four neighbours here, fewer than it has in many solids, and so may react far more easily than its film. Its levels include its uptake of water, which is taken to be fast, so they aren't like for like with a nonmetal's. It can take up only the case's own few waters, which it shares with any second metal, so it may still have too few. The etchant is met in hot phosphoric acid. Clusters and etchants are crossed systematically, so this needn't be a workable etch, and one step's rate isn't a film's etch rate.", "cluster_smiles": "[OH][Sn]([OH])([OH])[NH:2][Sn:1]([F])([F])[F]", "etchant_smiles": "[OH:3]P(O)(O)=O", "numbered_atoms": "1 is the centre, 2 leaves it, and 3 or an atom like it attacks. Protons on N, O, S and halogens are free to move, so the names are of the starting forms.", "total_charge": 0, "method": {"search": "A learned potential (OrbMol-v2), with a correction for the solvent that we fitted to DFT, searched at random for the complexes, intermediates and saddles, with protons passing directly or by way of the other molecules. It kept only paths on which the named etchant breaks the named bond, though a water may bind the centre too, and which leave the cluster's other bonds whole. So an attack by another of the molecules, on another bond or on a capping group may be faster. It also left out structures with a further bridge to a metal, which can be much lower. Most of that search ran on a quicker network that we taught to copy the potential, which then refined the lowest. A second search tried more of the waters on each metal, and other ways of sharing them and their protons, at the minima and saddles of the likelier paths, and a third did so again at those that then seemed to decide the barrier. DFT converged those that seemed clearly lower, and ωB97M-V chose among them. B3LYP-D4 binds each of a metal's ligands about 10 kJ/mol more weakly than ωB97M-V. That, and its liking for H₃O⁺, were then allowed for in choosing those forms, the paths and the side wells. All structures are closed shells, so no path by way of radicals, or of the solid's own electrons and holes, was searched.", "structures_and_vibrations": "B3LYP-D4 in PySCF, in a C-PCM continuum of water with SMD's radii (but at least 2 Å for metals), then converged the lowest candidates, followed each saddle downhill to both its ends by relaxations in short steps, and gave the vibrations, by differences of its forces. Its basis is def2-SVP on H to F, and def2-TZVP on heavier atoms without the main groups' f functions, with diffuse functions on N, chalcogens and halogens. Every structure, vibration and energy here is from DFT or beyond. ", "energies": "Final energies are single points by PySCF, in the def2-TZVPD basis with density fitting, in SMD's continuum of water at 25 °C, with SMD18's radii for Br and I and at least 2 Å for each metal. Elements past Kr have def2's scalar-relativistic core potentials, and there is no other relativity, no spin–orbit coupling and no counterpoise correction. The second continuum is C-PCM, with 1.2 times the van der Waals radii (1.32 Å for H, and at least 2.4 Å for metals) and no surface tensions. The values in a vacuum are on the same structures. There most ions with two or more negative charges don't bind their last electrons, which only the basis holds in. CCSD(T) is a composite estimate of its basis limit in a vacuum, with ωB97M-V's solvation energy added: Hartree–Fock in quadruple zeta, MP2's correlation extrapolated from triple and quadruple zeta (both by PySCF), and Psi4's DLPNO-CCSD(T) less its local MP2 in triple zeta, with its normal cut-offs, but for a tight one on pairs and looser ones on triples. The bases are jun-cc-pV(n+d)Z for H, B to F and Al to Cl, cc-pwCVnZ for the d block, and aug-cc-pwCVnZ less its highest diffuse shell for the heavier p block, with core potentials from Cu on. The d block's outer cores and the heavier p block's d shells are correlated, and other cores are frozen. On 14 small reactions of ours, the local approximation was 0.014 eV (0.6% of their mean size) from canonical CCSD(T) on average, and at most 0.04 eV (3%), and bound every complex a little too weakly.", "charges_and_bond_orders": "Charges, Wiberg's bond orders (both in intrinsic atomic orbitals) and frontier levels are ωB97M-V's in SMD. Atoms are numbered by their lines in that point's own structure, and angles are in degrees.", "free_energies": "A free energy adds to each method's energy the zero-point and thermal terms of a rigid rotor and harmonic oscillator, with Grimme's free-rotor entropy for soft modes, at 1 mol/L. Each state is the lowest arrangement that was found for it, with no symmetry number or entropy of conformers, so values are for one bond. Changes of conformer and of hydrogen bonds, the moves of protons away from an intermediate's centre or within the reactants' and products' complexes, and a metal's uptake of water are all taken to be fast.", "barriers_and_rates": "The barrier is the largest rise in free energy along the path, from the separate reactants, their complex, or any intermediate that is reached before that rise's top. B3LYP-D4, with estimated thermal terms, judges which minima off the path are so reached. But where such a minimum seemed deep enough to raise the barrier, and its way in lay within about 30 kJ/mol of that top, ωB97M-V at 25 °C settles it for all methods. Every method's barrier is along the path that is lowest by ωB97M-V, which needn't be its own lowest. Rates are Eyring's, with no tunnelling or recrossing. The continuum is that of pure water at 25 °C at every temperature, which is a rough stand-in for a hot or concentrated bath, and its own entropy is counted in the energy. Bringing molecules together costs a gas's entropy here, so a barrier from the separate reactants probably grows too fast with temperature, by roughly 15 kJ/mol in 100 K, and these rates give no reliable activation energy."}, "known_errors": "These calculations missed their check against measurements, in every method. On 31 measured rates of molecules in water, ωB97M-V's barriers are 13 kJ/mol (17%) off on average, which is over a hundredfold in rate. It orders 49 of 53 clearly different pairs of molecules' rates rightly, but its differences are about as far off as the measured ones are large. Against 19 etch rates of Si, Ge and their compounds, each taken as one site's barrier, it's 27 kJ/mol (30%) off, and orders only 16 of 21 clear pairs rightly, so it doesn't predict selectivities. Its 22 activation energies are 30 kJ/mol (51%) too low on average. No molecule tested an oxidation, fluoride's attack on Si, or any bond of Si or Ge but Si–O, and nothing tested HfO₂, ZrO₂, a low-k film or any III–V compound but AlN. For metals, ωB97M-V's barriers are 15 kJ/mol (29%) too low on average for eight exchanges on dissolved Al and Ga. Against nine etch rates of metals' oxides they are 44 (54%) too low, and order only 8 of 14 clear pairs rightly. In our own tests, three new searches in place of the one, with an earlier and less thorough way of following them up, moved 102 barriers by 4 kJ/mol (6%) on average, 13 of them by over 10, and by at most 26. Converging and vibrating the structures again in a triple-zeta basis on every atom moved 21 smaller cases' barriers by 1.2 kJ/mol (1.4%) on average, and by at most 4. The forces leave out the grid's response. Adding it, on a finer grid, moved 34 structures' free energies by 0.3 kJ/mol on average (0.4% of a typical barrier), and by at most 3.", "separate_reactants": {"about": "The zero of every level is the cluster alone at 1 mol/L, and the etchant together with its waters at 1 mol/L, each in the continuum. Its metal has taken up no more water there, so the other levels include any that it then binds.", "cluster": {"centre": "Sn6", "centre's_charge": 2.15, "centre's_neighbours": [{"atoms": "Sn6–N5", "group": "NH(Sn), which leaves", "length_ang": 1.978, "bond_order": 0.9, "charge": -1.14, "hydrogen_bonds_accepted": 0}, {"atoms": "Sn6–F7", "group": "F", "length_ang": 1.948, "bond_order": 0.57, "charge": -0.62, "hydrogen_bonds_accepted": 0, "angle_from_the_leaving_atom": 121}, {"atoms": "Sn6–F8", "group": "F", "length_ang": 1.943, "bond_order": 0.58, "charge": -0.61, "hydrogen_bonds_accepted": 0, "angle_from_the_leaving_atom": 115}, {"atoms": "Sn6–F9", "group": "F", "length_ang": 1.943, "bond_order": 0.58, "charge": -0.62, "hydrogen_bonds_accepted": 0, "angle_from_the_leaving_atom": 114}], "highest_filled_eV": -10.804, "lowest_empty_eV": -0.863}, "etchant_with_its_waters": {"molecules": "H₃PO₄ + 3 H₂O", "highest_filled_eV": -11.023, "imaginary_modes_counted_as_real_per_cm": ["14i"]}}, "mechanism": "binding first: the metal takes a new group, beside its waters or in place of one, and the bond breaks afterwards", "lowest_path_found": [{"point": "the reactants' complex", "molecules": "Sn₂H₁₀NO₆F₃ + H₃PO₄", "free_energy_at_25_C_kJ_per_mol": {"ωB97M-V": -164.7, "PBE0-D3(BJ)": -161.5, "r²SCAN-D4": -187.5, "LC-ωPBE-D3(BJ)": -167.3, "ωB97M-V in C-PCM": -173.9}, "energy_without_thermal_terms_by_ωB97M-V_kJ_per_mol": -262.0, "centre": "Sn6", "centre's_charge": 2.06, "centre's_neighbours": [{"atoms": "Sn6–N5", "group": "NH₂(Sn), which leaves", "length_ang": 2.204, "bond_order": 0.45, "charge": -0.95, "hydrogen_bonds_accepted": 0}, {"atoms": "Sn6–F7", "group": "F", "length_ang": 1.99, "bond_order": 0.5, "charge": -0.66, "hydrogen_bonds_accepted": 0, "angle_from_the_leaving_atom": 178}, {"atoms": "Sn6–F8", "group": "F", "length_ang": 1.998, "bond_order": 0.48, "charge": -0.67, "hydrogen_bonds_accepted": 0, "angle_from_the_leaving_atom": 89}, {"atoms": "Sn6–F9", "group": "F", "length_ang": 2.034, "bond_order": 0.42, "charge": -0.63, "hydrogen_bonds_accepted": 1, "angle_from_the_leaving_atom": 88}, {"atoms": "Sn6–O15", "group": "OH₂", "length_ang": 2.153, "bond_order": 0.38, "charge": -0.74, "hydrogen_bonds_accepted": 0, "angle_from_the_leaving_atom": 92}, {"atoms": "Sn6–O16", "group": "OH", "length_ang": 2.037, "bond_order": 0.55, "charge": -0.87, "hydrogen_bonds_accepted": 1, "angle_from_the_leaving_atom": 89}]}, {"point": "saddle 1", "what": "Between the two ends of its descents, Sn6–O10 forms.", "unstable_mode_per_cm": "61i", "that_mode_mostly_changes": ["Sn6–O10"], "free_energy_at_25_C_kJ_per_mol": {"ωB97M-V": -139.9, "PBE0-D3(BJ)": -132.6, "r²SCAN-D4": -159.0, "LC-ωPBE-D3(BJ)": -139.3, "ωB97M-V in C-PCM": -142.8}, "energy_without_thermal_terms_by_ωB97M-V_kJ_per_mol": -234.0, "centre": "Sn6", "centre's_charge": 2.06, "centre's_neighbours": [{"atoms": "Sn6–N5", "group": "NH₂(Sn), which leaves", "length_ang": 2.117, "bond_order": 0.58, "charge": -0.94, "hydrogen_bonds_accepted": 0}, {"atoms": "Sn6–F7", "group": "F", "length_ang": 2.04, "bond_order": 0.42, "charge": -0.63, "hydrogen_bonds_accepted": 1, "angle_from_the_leaving_atom": 88}, {"atoms": "Sn6–F8", "group": "F", "length_ang": 2.041, "bond_order": 0.42, "charge": -0.63, "hydrogen_bonds_accepted": 1, "angle_from_the_leaving_atom": 89}, {"atoms": "Sn6–F9", "group": "F", "length_ang": 1.962, "bond_order": 0.55, "charge": -0.64, "hydrogen_bonds_accepted": 0, "angle_from_the_leaving_atom": 112}, {"atoms": "Sn6–O10", "group": "O(P)", "length_ang": 3.091, "bond_order": 0.05, "charge": -1.0, "hydrogen_bonds_accepted": 2, "angle_from_the_leaving_atom": 76}, {"atoms": "Sn6–O16", "group": "OH", "length_ang": 1.968, "bond_order": 0.73, "charge": -0.91, "hydrogen_bonds_accepted": 0, "angle_from_the_leaving_atom": 135}], "other_imaginary_modes_counted_as_real_per_cm": ["70i"]}, {"point": "intermediate 1", "what": "an intermediate with the bond whole, and a new group other than water on the metal", "molecules": "Sn₂H₁₁PNO₉F₃ + H₂O", "free_energy_at_25_C_kJ_per_mol": {"ωB97M-V": -184.7, "PBE0-D3(BJ)": -176.9, "r²SCAN-D4": -203.6, "LC-ωPBE-D3(BJ)": -186.3, "ωB97M-V in C-PCM": -198.0}, "energy_without_thermal_terms_by_ωB97M-V_kJ_per_mol": -283.1, "centre": "Sn6", "centre's_charge": 2.07, "centre's_neighbours": [{"atoms": "Sn6–N5", "group": "NH₂(Sn), which leaves", "length_ang": 2.175, "bond_order": 0.48, "charge": -0.95, "hydrogen_bonds_accepted": 0}, {"atoms": "Sn6–F7", "group": "F", "length_ang": 2.002, "bond_order": 0.47, "charge": -0.63, "hydrogen_bonds_accepted": 1, "angle_from_the_leaving_atom": 174}, {"atoms": "Sn6–F8", "group": "F", "length_ang": 1.989, "bond_order": 0.5, "charge": -0.66, "hydrogen_bonds_accepted": 0, "angle_from_the_leaving_atom": 92}, {"atoms": "Sn6–F9", "group": "F", "length_ang": 1.986, "bond_order": 0.5, "charge": -0.66, "hydrogen_bonds_accepted": 0, "angle_from_the_leaving_atom": 93}, {"atoms": "Sn6–O10", "group": "O(P)", "length_ang": 2.052, "bond_order": 0.46, "charge": -1.0, "hydrogen_bonds_accepted": 0, "angle_from_the_leaving_atom": 88}, {"atoms": "Sn6–O16", "group": "OH₂", "length_ang": 2.162, "bond_order": 0.37, "charge": -0.72, "hydrogen_bonds_accepted": 0, "angle_from_the_leaving_atom": 88}]}, {"point": "saddle 2", "what": "Between the two ends of its descents, Sn6–N5 breaks.", "unstable_mode_per_cm": "93i", "that_mode_mostly_changes": ["N5–Sn6"], "free_energy_at_25_C_kJ_per_mol": {"ωB97M-V": -97.2, "PBE0-D3(BJ)": -77.6, "r²SCAN-D4": -111.2, "LC-ωPBE-D3(BJ)": -88.2, "ωB97M-V in C-PCM": -117.2}, "energy_without_thermal_terms_by_ωB97M-V_kJ_per_mol": -202.9, "centre": "Sn6", "centre's_charge": 2.08, "centre's_neighbours": [{"atoms": "Sn6–N5", "group": "NH₂(Sn), which leaves", "length_ang": 2.956, "bond_order": 0.12, "charge": -0.96, "hydrogen_bonds_accepted": 0}, {"atoms": "Sn6–F7", "group": "F", "length_ang": 1.965, "bond_order": 0.53, "charge": -0.64, "hydrogen_bonds_accepted": 0, "angle_from_the_leaving_atom": 76}, {"atoms": "Sn6–F8", "group": "F", "length_ang": 2.016, "bond_order": 0.46, "charge": -0.62, "hydrogen_bonds_accepted": 1, "angle_from_the_leaving_atom": 65}, {"atoms": "Sn6–F9", "group": "F", "length_ang": 1.991, "bond_order": 0.49, "charge": -0.66, "hydrogen_bonds_accepted": 0, "angle_from_the_leaving_atom": 146}, {"atoms": "Sn6–O10", "group": "O(P)", "length_ang": 2.046, "bond_order": 0.47, "charge": -0.99, "hydrogen_bonds_accepted": 0, "angle_from_the_leaving_atom": 61}, {"atoms": "Sn6–O15", "group": "OH₂", "length_ang": 2.167, "bond_order": 0.37, "charge": -0.7, "hydrogen_bonds_accepted": 0, "angle_from_the_leaving_atom": 101}, {"atoms": "Sn6–O16", "group": "OH₂", "length_ang": 2.226, "bond_order": 0.33, "charge": -0.71, "hydrogen_bonds_accepted": 0, "angle_from_the_leaving_atom": 134}]}, {"point": "the products' complex", "molecules": "SnH₅PO₆F₃⁻ + SnH₈NO₄⁺", "free_energy_at_25_C_kJ_per_mol": {"ωB97M-V": -203.4, "PBE0-D3(BJ)": -190.0, "r²SCAN-D4": -222.7, "LC-ωPBE-D3(BJ)": -202.8, "ωB97M-V in C-PCM": -219.1}, "energy_without_thermal_terms_by_ωB97M-V_kJ_per_mol": -302.1, "centre": "Sn6", "centre's_charge": 2.07, "centre's_neighbours": [{"atoms": "Sn6–N5", "group": "NH₃(Sn), which leaves", "length_ang": 4.178, "bond_order": 0, "charge": -0.78, "hydrogen_bonds_accepted": 0}, {"atoms": "Sn6–F7", "group": "F", "length_ang": 1.996, "bond_order": 0.47, "charge": -0.64, "hydrogen_bonds_accepted": 1}, {"atoms": "Sn6–F8", "group": "F", "length_ang": 2.023, "bond_order": 0.45, "charge": -0.65, "hydrogen_bonds_accepted": 1}, {"atoms": "Sn6–F9", "group": "F", "length_ang": 1.985, "bond_order": 0.5, "charge": -0.66, "hydrogen_bonds_accepted": 0}, {"atoms": "Sn6–O12", "group": "O(P)", "length_ang": 2.097, "bond_order": 0.42, "charge": -0.99, "hydrogen_bonds_accepted": 0}, {"atoms": "Sn6–O15", "group": "OH₂", "length_ang": 2.144, "bond_order": 0.38, "charge": -0.72, "hydrogen_bonds_accepted": 0}, {"atoms": "Sn6–O17", "group": "OH", "length_ang": 2.035, "bond_order": 0.56, "charge": -0.89, "hydrogen_bonds_accepted": 1}]}], "barrier": {"at_25_C_kJ_per_mol": {"ωB97M-V": 87.4, "PBE0-D3(BJ)": 99.3, "r²SCAN-D4": 92.4, "LC-ωPBE-D3(BJ)": 98.1, "ωB97M-V in C-PCM": 80.8}, "range_over_the_methods_kJ_per_mol": 18.5, "that_range_as_percent_of_ωB97M-V's_barrier": 21, "by_ωB97M-V_it_runs": "from intermediate 1 to saddle 2", "its_parts_by_ωB97M-V_kJ_per_mol": {"energy_in_a_vacuum": 67.3, "the_continuum": 12.8, "zero_point_energy": 2.9, "thermal_enthalpy": -2.8, "minus_T_times_entropy": 7.2}, "the_same_rise_by_the_structures'_B3LYP-D4_kJ_per_mol": 95.8}, "rates": [{"celsius": 25, "barrier_by_ωB97M-V_kJ_per_mol": 87.4, "log10_of_the_rate_per_second_with_1_mol_per_L_of_etchant": {"ωB97M-V": -2.5, "PBE0-D3(BJ)": -4.6, "r²SCAN-D4": -3.4, "LC-ωPBE-D3(BJ)": -4.4, "ωB97M-V in C-PCM": -1.4}}, {"celsius": 80, "barrier_by_ωB97M-V_kJ_per_mol": 88.4, "log10_of_the_rate_per_second_with_1_mol_per_L_of_etchant": {"ωB97M-V": -0.2, "PBE0-D3(BJ)": -2.0, "r²SCAN-D4": -0.9, "LC-ωPBE-D3(BJ)": -1.8, "ωB97M-V in C-PCM": 0.8}}, {"celsius": 160, "barrier_by_ωB97M-V_kJ_per_mol": 89.8, "log10_of_the_rate_per_second_with_1_mol_per_L_of_etchant": {"ωB97M-V": 2.1, "PBE0-D3(BJ)": 0.7, "r²SCAN-D4": 1.5, "LC-ωPBE-D3(BJ)": 0.8, "ωB97M-V in C-PCM": 2.9}}], "net_reaction": {"about": "That bond's reaction with the neutral reagent, between separate molecules in the continuum with no explicit water, each at 1 mol/L but for water, which is pure. Against eight measured equilibria, ωB97M-V's net reactions are 28 kJ/mol (109%) too favourable for the four in which HF replaces a borate's OH, and 6 (47%) off on average for the rest.", "smiles": "O=P(O)(O)O + [OH][Sn]([OH])([OH])[NH][Sn]([F])([F])[F] >> O=P(O)(O)[O][Sn]([F])([F])[F] + [NH2][Sn]([OH])([OH])[OH]", "free_energy_at_25_C_kJ_per_mol": {"ωB97M-V": 12.1, "PBE0-D3(BJ)": 13.0, "r²SCAN-D4": 8.6, "LC-ωPBE-D3(BJ)": 12.6, "CCSD(T)": 13.2, "ωB97M-V in C-PCM": 11.8}, "energy_without_thermal_terms_by_ωB97M-V_kJ_per_mol": 15.7}, "starts_in_the_search": 10113, "series": ["MF₃–NHM(OH)₃, in which what changes is the element M", "SnF₃–NHSn(OH)₃ with each etchant"], "structures_ang": {"the separate cluster": ["O 1.483 -2.044 1.238", "Sn 0.034 -0.720 0.980", "O -0.537 -0.207 2.809", "O -1.478 -1.328 -0.150", "N 0.792 0.817 -0.112", "Sn 0.210 1.425 -1.902", "F 0.390 0.282 -3.469", "F 1.083 3.043 -2.533", "F -1.678 1.873 -1.998", "H 1.307 -2.628 1.995", "H -1.299 0.397 2.785", "H -2.107 -1.884 0.339", "H 1.798 0.973 0.018"], "the reactants' complex": ["O 2.536 -0.787 -3.070", "Sn 1.581 -0.272 -1.414", "O 2.304 0.656 0.202", "O 0.636 1.390 -2.119", "N -0.124 -1.368 -0.778", "Sn -0.541 -1.829 1.336", "F -0.839 -2.255 3.257", "F -1.241 -3.614 0.773", "F 1.318 -2.647 1.460", "O -0.581 3.004 -0.625", "P -1.565 2.460 0.447", "O -2.573 3.685 0.540", "O -0.969 2.132 1.778", "O -2.326 1.251 -0.181", "O 0.439 -0.026 1.985", "O -2.333 -0.883 1.136", "O 2.771 -1.960 -0.571", "H 2.292 -0.187 -3.795", "H 2.218 1.622 0.122", "H 0.179 1.252 -2.965", "H -0.950 -0.870 -1.134", "H -2.352 0.379 0.392", "H -3.204 3.634 1.280", "H -0.095 2.310 -1.232", "H -0.158 0.796 1.953", "H 1.239 0.235 1.438", "H 2.345 -2.333 0.250", "H -2.809 -0.800 1.979", "H -0.113 -2.272 -1.267", "H 2.914 -2.705 -1.180"], "saddle 1": ["O -0.131 -3.117 -0.368", "Sn -0.923 -1.494 0.883", "O -0.298 -2.305 2.614", "O -2.759 -2.284 0.726", "N 1.073 -0.570 0.759", "Sn 2.255 -0.192 -0.956", "F 2.763 1.601 -0.127", "F 1.884 -2.098 -1.585", "F 4.121 -0.745 -0.709", "O -0.226 1.604 -1.374", "P -0.457 2.815 -0.491", "O -1.258 2.574 0.755", "O -1.226 3.969 -1.278", "O 0.951 3.481 -0.177", "O -1.368 -0.591 -1.005", "O 1.905 0.547 -2.746", "O -1.627 0.319 1.815", "H 0.673 -2.852 -0.901", "H -0.983 -2.867 3.010", "H -0.812 4.230 -2.119", "H 1.654 -1.162 1.369", "H 1.693 2.820 -0.127", "H -1.370 0.406 2.749", "H -3.042 -2.670 1.570", "H -2.316 -0.581 -1.223", "H -0.977 0.354 -1.187", "H 1.153 1.163 -2.615", "H 0.105 -3.920 0.128", "H 0.998 0.329 1.253", "H -1.453 1.238 1.359"], "intermediate 1": ["O 0.877 -2.450 -3.338", "Sn 0.722 -1.348 -1.704", "O 2.454 -0.579 -1.026", "O 0.583 0.555 -2.812", "N -1.306 -0.901 -1.202", "Sn -1.791 -0.158 0.783", "F -2.087 0.422 2.676", "F -3.487 -1.196 0.815", "F -2.693 1.465 0.080", "O 0.069 0.708 0.820", "P 0.733 2.011 0.312", "O 0.528 3.154 1.350", "O 0.279 2.421 -1.057", "O 2.285 1.700 0.337", "O -0.552 2.466 3.560", "O -0.772 -1.878 1.608", "O 0.600 -2.839 -0.312", "H 0.866 -1.909 -4.146", "H 2.877 -1.206 -0.414", "H 1.361 0.744 -3.365", "H -1.668 -0.220 -1.881", "H 2.476 0.866 -0.195", "H 0.136 2.878 2.263", "H 0.466 1.360 -2.188", "H -1.117 1.696 3.318", "H 0.086 2.125 4.206", "H -1.354 -2.538 2.023", "H 1.461 -3.217 -0.068", "H -1.845 -1.763 -1.359", "H -0.187 -2.369 0.913"], "saddle 2": ["O 1.373 -2.055 -3.180", "Sn 0.468 -0.950 -1.796", "O 1.762 -0.651 -0.237", "O 0.833 0.838 -2.725", "N -1.497 -0.666 -1.368", "Sn -1.496 0.039 1.502", "F -3.291 0.540 0.879", "F -1.707 -1.928 1.113", "F -2.079 -0.482 3.333", "O -0.449 1.210 0.191", "P 0.499 2.437 0.191", "O 0.133 3.507 1.160", "O 0.487 2.952 -1.293", "O 1.953 1.887 0.490", "O 0.514 -0.540 2.068", "O -1.468 1.960 2.626", "O -0.019 -2.945 -0.686", "H 1.305 -3.004 -2.983", "H 2.541 -1.229 -0.294", "H 1.707 0.859 -3.148", "H -1.847 0.168 -1.846", "H 2.069 0.941 0.176", "H -0.889 2.675 2.231", "H 0.633 2.171 -1.947", "H 0.574 -1.340 2.620", "H 1.087 -0.691 1.244", "H -0.622 -2.718 0.065", "H 0.744 -3.406 -0.300", "H -2.065 -1.465 -1.660", "H -1.254 1.884 3.572"], "the products' complex": ["O -0.956 1.360 2.497", "Sn 0.538 -0.208 2.116", "O 1.262 -0.179 3.967", "O -0.893 -1.572 1.905", "N 1.964 -1.707 1.432", "Sn 0.418 -0.559 -2.276", "F 0.971 -2.125 -1.169", "F -1.228 -1.565 -2.885", "F 1.548 -1.224 -3.766", "O -3.093 -0.482 -1.217", "P -2.146 0.692 -0.715", "O -0.709 0.125 -0.644", "O -2.159 1.815 -1.819", "O -2.668 1.211 0.580", "O 2.086 0.443 -1.376", "O 1.550 1.142 1.020", "O -0.113 1.149 -3.247", "H -1.687 1.358 1.783", "H 0.814 0.472 4.533", "H -1.776 -1.168 1.906", "H 1.732 -1.975 0.459", "H -2.658 -1.029 -1.914", "H -0.243 1.007 -4.199", "H -1.418 1.675 -2.506", "H 2.405 1.212 -1.880", "H 1.927 -2.552 2.012", "H 1.112 2.009 1.010", "H 2.928 -1.360 1.448", "H -1.400 1.272 3.359", "H 1.894 0.764 -0.415"]}, "run_times": ["search by a learned potential (OrbMol-v2) plus a model of solvation (30 atoms): 819 s on 32 vCPUs (Intel Xeon).", "convergence of saddles, with the descents to their ends, by B3LYP-D4 in C-PCM water, in PySCF, 5 runs (30 atoms): 1,002 to 1,874 s each on 16 vCPUs (AMD EPYC, Intel Xeon).", "relaxation of the lowest candidates by B3LYP-D4 in C-PCM water, in PySCF, 4 runs (30 atoms): 539 to 1,082 s each on 16 vCPUs (AMD EPYC).", "search by a learned potential (OrbMol-v2) plus a model of solvation, 6 runs (11 to 30 atoms): 74 to 1,350 s each on 16 vCPUs (AMD EPYC, Intel Xeon).", "vibrations by B3LYP-D4 in C-PCM water, in PySCF, 6 runs (30 atoms): 1,312 to 2,489 s each on 32 vCPUs (AMD EPYC, Intel Xeon).", "def2-TZVPD single points in PySCF, in four functionals in SMD water, and in ωB97M-V also in C-PCM and a vacuum, 8 runs (30 atoms): 1,300 to 1,848 s each on 8 vCPUs (AMD EPYC, Intel Xeon).", "relaxation of the lowest candidates by B3LYP-D4 in C-PCM water, in PySCF (13 atoms): 310 s on 8 vCPUs (AMD EPYC).", "vibrations by B3LYP-D4 in C-PCM water, in PySCF, 4 runs (11 to 17 atoms): 127 to 213 s each on 16 vCPUs (AMD EPYC, Intel Xeon).", "relaxation of the lowest candidates by B3LYP-D4 in C-PCM water, in PySCF, 5 runs (8 to 17 atoms): 66 to 324 s each on 4 vCPUs (AMD EPYC, Intel Xeon).", "def2-TZVPD single points in PySCF, in four functionals in SMD water, and in ωB97M-V also in C-PCM and a vacuum, 6 runs (8 to 17 atoms): 122 to 374 s each on 4 vCPUs (AMD EPYC, Intel Xeon).", "search by a learned potential (OrbMol-v2) plus a model of solvation, 2 runs (8 to 10 atoms): 161 to 267 s each on 4 vCPUs (AMD EPYC).", "vibrations by B3LYP-D4 in C-PCM water, in PySCF, 2 runs (8 to 10 atoms): 79 to 135 s each on 4 vCPUs (AMD EPYC)."]}